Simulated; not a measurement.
{"formula": "Ba4Ru3O10", "space_group": "Cmce", "property": "the elastic constants, and the bulk, shear and Young's moduli", "method": {"name": "small strains, starting from the crystal as relaxed in SCAN", "program": "VASP 6.6.1", "run_in": "SCAN", "as_run": ["VASP strained the relaxed crystal, in SCAN."], "in_general": "The cell is strained slightly along each independent direction, its atoms are relaxed, and the elastic constants are read from the stresses, in the ground state's own method and magnetic order. The moduli are Hill's means for a dense polycrystal at 0 K. They say how a perfect crystal gives at first, and nothing of when it yields or breaks. Our DFT code, VASP or ABINIT gives the forces and stresses, and our own scripts fit the constants to them. Outside our DFT code they also relax the atoms, and they correct VASP's stress for its cutoff."}, "notes": ["VASP strained the relaxed crystal, in SCAN."], "structure": {"cell": {"a": 5.772, "b": 13.254, "c": 13.076}, "sites": [["Ba", "8f", 0, 0.0357, 0.3622], ["Ba", "8f", 0, 0.2383, 0.1112], ["Ru", "4a", 0, 0, 0], ["Ru", "8f", 0, 0.124, 0.8509], ["O", "8e", 0.25, 0.3778, 0.25], ["O", "8f", 0, 0.0334, 0.1538], ["O", "8f", 0, 0.232, 0.3534], ["O", "16g", 0.2296, 0.1118, 0.9637]], "relaxed_in": "SCAN", "starting_structure": "a calculated one from the Materials Project"}, "values": {"bulk_modulus_in_GPa": null, "shear_modulus_in_GPa": null, "Young's_modulus_in_GPa": null}, "notes_on_the_results": {"notes": ["Stiffness: no result. A strained cell's calculation didn't finish."]}, "run_times": {"this_calculation": ["The learned potential PET-OMat, finite-difference Hessian to precondition DFT's relaxation, 5 runs (34 atoms): 18 to 19 s each on 4 vCPUs (AMD EPYC), summing to 92 s.", "VASP, SCAN relaxation in a fixed cell for the elastic constants, 2 runs (34 atoms, 500 k-points, spin-polarised, 7 steps): 6.6 to 10 h each on 32 vCPUs.", "VASP, SCAN relaxation in a fixed cell for the elastic constants, unfinished (34 atoms, 500 k-points, spin-polarised): 5.0 h on 32 vCPUs (AMD EPYC).", "Together these used 698 vCPU-hours."]}}